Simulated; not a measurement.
{"formula": "La4P2TeSe", "space_group": "P2/m", "property": "optical response and colour of a metal", "method": {"name": "r²SCAN+rVV10", "program": "dft", "known_error": "In our tests on 21 metals, its reflectance near 633 nm missed the measured one by 4 percentage points in the median, but by 19 to 28 in copper, TiN and AuAl₂, and in an earlier test by 38 in VN."}, "notes": ["The spectrum is that of independent particles, without local fields or spin–orbit coupling. The free electrons' damping isn't calculated, but taken as 0.1 eV. The transitions between bands are smeared by 0.1 eV, and their lifetimes, which would smooth peaks and dips, are left out.", "A reflectance is a flat surface's at normal incidence, and the colour is that of its mirror reflection in daylight. They and ε are means over polarisations. The film is free-standing and has that mean ε, and the sunlight is AM1.5G. The sphere is far smaller than the wavelength, and a value for a range is a mean over photon energy.", "r²SCAN+rVV10 misplaces the f levels of La, so the transitions from or to them are unreliable.", "The lowest plasmon is taken as the first energy at which ε₁ rises through zero with an ε₂ under 2, or under 5 if that zero is sharp. The strongest peak of energy loss can lie far higher."], "structure": {"cell": {"a": 7.489, "b": 4.319, "c": 7.643, "beta": 109.01}, "sites": [["La", "2m", 0.2655, 0, 0.7767], ["La", "2n", 0.249, 0.5, 0.228], ["P", "1a", 0, 0, 0], ["P", "1e", 0.5, 0.5, 0], ["Te", "1f", 0, 0.5, 0.5], ["Se", "1g", 0.5, 0, 0.5]], "relaxed_in": "r²SCAN+rVV10", "starting_structure": "a calculated one from the Alexandria database"}, "values": {"unscreened_plasma_energy_of_free_electrons_eV": 3.56, "least_unscreened_plasma_energy_over_polarisations_eV": 3.08, "polarisation_of_plasmon_and_onset": "in the direction in which the crystal conducts best", "lowest_plasmon_eV": 1.48, "interband_onset_eV": null, "width_of_clear_window_above_plasmon_eV": 0.51, "reflectance_percent": {"450 nm": 27, "550 nm": 25, "633 nm": 17, "650 nm": 15}, "permittivity_at_633_nm": {"ε1": 5.5, "ε2": 1.2}, "interband_ε2": {"0.5 eV": 7.4, "0.75 eV": 10, "1 eV": 4.9, "1.25 eV": 2.1, "1.5 eV": 1.2, "2 eV": 1.1, "3 eV": 4.8, "5 eV": 8.5}, "colour_CIELAB": {"L*": 56, "a*": -9, "b*": -6, "C*": 11}, "sunlight_absorbed_by_an_opaque_piece_percent": 63, "daylight_through_a_10_nm_film_percent": 68, "width_of_hyperbolic_range_eV": 0.0, "absorption_of_a_small_sphere_in_water_um2_per_um3": {"400 to 700 nm": 7.9, "700 to 1350 nm": 20}, "mean_interband_ε2_from_800_to_2500_nm": 4.9}, "ground_state": {"method": "r²SCAN+rVV10", "program": "dft", "energy_above_hull_meV_per_atom": 13, "magnetic_order": "none"}, "notes_on_the_results": {"notes": ["The free electrons' plasma energy is 3.56 eV (3.8 at 5° from a, 3.8 along b and 3.1 nearly perpendicular to the ab plane). The plasmon is given for light polarised in the direction in which the crystal conducts best. With the transitions between bands, the lowest plasmon lies at 1.48 eV, where that polarisation's ε₁ rises through zero and ε₂, with the free electrons' part, is 1.2.", "Up to 8 eV, the mean ε₂ of the transitions between bands has a local peak of 9.8 at 4.2 eV. For light polarised in the direction in which the crystal conducts best, the ε₂ of the transitions between bands is already over 1 at 0.3 eV, the lowest energy that is looked at, so no onset is given. But it falls under 1 higher up. Counting only energies below 5 eV, it stays there longest from 1.33 eV, and that stretch ends at 1.99 eV. It stays under 1 from the plasmon up to 1.99 eV, which is a clear window of 0.51 eV.", "Between 0.5 and 5 eV, a small sphere of it in water absorbs with its most prominent peak at 1.29 eV, where its cross-section for each volume is 63 μm² per μm³ and ε is −3.3 + 1.7i for the polarisation that absorbs most. The sphere's plasmon needs ε₁ near −3.5 and a small ε₂.", "From 6.45 eV to 6.68 eV, ε₁ is negative for one polarisation and positive for another. But to count as hyperbolic it has to be larger in size than ε₂ in both, and no such range is 0.05 eV wide. Within that stretch it comes nearest at 6.53 eV, where ε is −0.50 + 8.4i along b and 0.50 + 8.1i perpendicular to the ab plane."]}, "run_times": {"this_property": ["r²SCAN+rVV10 single point with independent-particle optics (8 atoms, 250 k-points, 156 bands, k·p interpolation between the k-points): 45 s on 16 vCPUs (AMD EPYC)."]}}